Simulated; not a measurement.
{"formula": "CdSbCl", "space_group": "Ima2", "property": "band gap", "method": {"name": "HSE06, without phonons or spin–orbit coupling, but for the values that name the coupling", "program": "dft", "known_error": "In our tests on 31 oxides and halides of Zn, Cd, Ga, In, Ge, Sn or Sb, HSE06's gap was nearly always narrower than the measured one, by 0.55 eV on average."}, "notes": ["HSE06's band edges were sought on its k-mesh, at points where the ground state's bands lie at or near their edges, and where its own levels pointed to a narrower gap. So a place that symmetry doesn't fix is usually taken from those bands, and is only rough.", "The change that spin–orbit coupling makes to the gap is from HSE06 made self-consistent with it.", "Coordinates of k are in the reciprocal axes of the conventional cell."], "structure": {"cell": {"a": 4.2, "b": 10.785, "c": 7.551}, "sites": [["Cd", "4b", 0.25, 0.1659, 0], ["Sb", "4b", 0.25, 0.0864, 0.3449], ["Cl", "4b", 0.25, 0.631, 0.3041]], "relaxed_in": "r²SCAN+rVV10", "starting_structure": "a calculated one from the Alexandria database"}, "values": {"band_gap_eV": 0.73, "gap_type": "indirect", "valence_top_at": "zone-boundary point k = (0, 1, 0)", "conduction_bottom_at": "near k = (0, 0.73, 0)", "least_direct_gap_eV": 0.84, "least_direct_gap_at": "zone-boundary point k = (0, 1, 0)", "band_gap_with_spin_orbit_eV": 0.66, "least_direct_gap_with_spin_orbit_eV": 0.8}, "ground_state": {"method": "r²SCAN+rVV10", "program": "dft", "energy_above_hull_meV_per_atom": 74, "band_gap_eV": 0.43, "band_gap_with_spin_orbit_eV": 0.38, "magnetic_order": "none"}, "notes_on_the_results": {"notes": ["At their nearest, the two edges' k-points lie 0.16 Å⁻¹ apart."]}, "run_times": {"this_property": ["HSE06 single point with band energies, 2 runs (6 atoms, bands at 1 k-point): 14 s (32 k-points) and 40 s (128 k-points) on 16 vCPUs (Intel Xeon).", "HSE06+SOC single point with band energies (6 atoms, 32 k-points, bands at 1 k-point): 88 s on 16 vCPUs (Intel Xeon).", "Together these used 38 vCPU-minutes."]}}